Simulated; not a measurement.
{"material": "amorphous SiO₂/largely crystalline HfO₂ with an oxide layer of 50% La and 50% Th", "family": "dipole layers between amorphous silica and largely crystalline hafnia", "design": {"dopant": "Th", "codopant": "La", "share": 50}, "added_cations_1e14_per_cm2": {"La": 3.63, "Th": 3.63}, "method": "Learned potentials made this structure. NEP89 quenched the two films, and PET-MAD relaxed them, and then, with every mass set to 25 u, melted the middle of the stack at 5000 K, held it at 3200 K for 4.5 ps, cooled it to 1400 K in 9 ps and then to 100 K, and relaxed it. r²SCAN at 500 eV (PAW, Γ point, dipole correction) then relaxed it for up to 12 steps, towards 0.12 eV/Å. Atoms tagged 0 stayed where the potentials put them, and those tagged 2 moved as one body. The undoped stacks' and crystalline oxides' values were calculated beforehand in the DFT code, with the same PAW files. A threshold shift is the vacuum step of a blank, which is the same stack with a layer of HfO₂, less this stack's.", "check_against_measurements": "This method missed its check: for six elements, differences between mean shifts were 0.32 V off, where 0.25 was allowed and predicting no change gives 0.44. That supports a large change's direction, and not its size. The other quantities are unchecked. No measured shift was compared for Th.", "limits": "There is no silicon channel, gate metal or fixed charge, and the layer was put at the interface by hand. The potentials have no explicit long-range electrostatics. PET-MAD's energies favour large dipoles more than r²SCAN's do, so it probably exaggerates differences between layers. The slab's free faces can set its gap. The melt's height is fixed by an assumed volume for each oxide, which the added thickness mostly repeats.", "note": "This is one small glass. Its step scatters from glass to glass by 0.6 to 1.2 V, depending on the layer, so only the mean of many is a prediction. A state's shares are as the DFT code divides it among the atoms, and another division would give other shares.", "zero_of_the_shifts": "The blank only adds HfO₂ to HfO₂, which should shift nothing, yet its vacuum step lies 0.26 ± 0.05 V from that of the stack with no layer, for an unknown cause. So the zero of these shifts is unsure by about that much, and those from the blank were mostly more negative than the measured ones.", "threshold_shift_of_all_cells_V": {"mean": -0.472, "standard_error": 0.069, "cells": 128, "mean_from_the_stack_with_no_layer": -0.207}, "r2SCAN": {"vacuum_step_hafnia_less_silica_eV": -0.62, "slab_gap_eV": 4.39, "highest_filled_state_shares": {"O": 0.94, "Si": 0.0, "Hf": 0.04, "La": 0.01, "Th": 0.01}, "lowest_empty_state_shares": {"O": 0.39, "Si": 0.0, "Hf": 0.61, "La": 0.0, "Th": 0.0}, "threshold_shift_V": -0.798, "largest_force_left_eV_per_angstrom": 0.07, "dopants": {"La": {"effective_coordination_number": 5.52, "oxygen_bond_angstrom": 2.414, "share_of_its_oxygens_on_Si": 0.54, "share_of_its_oxygens_on_Hf": 0.46}, "Th": {"effective_coordination_number": 6.73, "oxygen_bond_angstrom": 2.405, "share_of_its_oxygens_on_Si": 0.46, "share_of_its_oxygens_on_Hf": 0.58}}, "Si_O_Si_bridges": 40, "oxygens_on_one_Si": 16, "O_O_bonds": 0}, "structure_from_the_learned_potentials": {"cell_angstrom": [10.5, 10.5, 30.0], "elements": "O O O O O O Si O O O O O Si Si O O Si O O Si O O Si Si O O O Si O Si Si O O O O O Si O O O Si O O Si Si Si O Si Si Si Si Si O O Si Si O O O O O Si O O Si O O O O O O O Hf O Hf Hf O Hf Hf Hf O Hf O O O O O O O Hf Hf O Hf Hf O O O O Hf O O O Hf O O O O Hf O O O O O Hf O O O Hf Hf Hf O Hf O O O Hf Hf O O O O O O O O O O Hf Hf O O O Hf O O La O O O La O O Th La O Th Th Th O O O O O O O La", "tags": "1101110100001111010000111111010101100110101000101111100111111001100000012111212122221221212121112122112121121112211121111222212211221222212111221111111111111111111111", "positions_angstrom": [[10.312, 2.482, 11.904], [3.546, 0.918, 14.151], [5.738, 10.232, 6.556], [3.624, 8.709, 12.19], [1.162, 4.587, 11.173], [5.566, 1.728, 10.211], [6.43, 6.566, 7.785], [1.91, 6.676, 12.36], [1.25, 0.537, 7.669], [0.655, 1.933, 5.549], [3.642, 8.702, 6.995], [6.142, 5.999, 9.306], [6.8, 3.793, 16.097], [4.875, 6.447, 10.234], [10.049, 1.244, 9.3], [10.09, 6.943, 14.628], [0.728, 7.141, 8.185], [1.807, 2.241, 10.006], [9.621, 7.134, 5.639], [8.644, 1.46, 8.524], [10.139, 5.967, 7.943], [3.02, 0.403, 5.876], [2.794, 7.781, 13.174], [0.585, 9.81, 13.803], [5.996, 9.54, 13.102], [5.344, 9.61, 10.445], [8.338, 6.869, 12.658], [1.247, 2.957, 11.357], [0.461, 9.756, 5.444], [5.244, 8.852, 11.889], [0.999, 1.764, 8.706], [3.586, 5.512, 10.723], [2.16, 6.698, 7.533], [1.187, 6.921, 9.803], [7.693, 1.97, 11.969], [4.944, 6.432, 7.07], [1.363, 0.512, 6.053], [7.816, 2.554, 9.386], [9.017, 1.449, 14.159], [7.773, 0.113, 8.298], [4.564, 0.489, 10.043], [8.379, 9.39, 6.127], [6.45, 2.632, 15.016], [7.14, 9.61, 7.184], [4.124, 10.233, 6.934], [3.674, 7.267, 7.705], [6.388, 4.054, 11.182], [10.28, 2.947, 6.534], [1.993, 5.963, 10.857], [9.0, 7.807, 13.755], [2.802, 1.081, 12.725], [8.974, 2.458, 12.877], [2.354, 2.67, 12.509], [0.056, 8.493, 7.59], [9.87, 8.713, 6.137], [6.844, 2.607, 10.687], [1.338, 0.327, 12.806], [0.26, 10.181, 15.335], [0.974, 3.275, 15.436], [7.932, 8.409, 14.847], [6.868, 5.366, 15.458], [9.252, 5.818, 6.587], [8.962, 2.128, 7.072], [5.541, 7.211, 11.532], [3.433, 6.117, 15.562], [9.746, 4.379, 5.943], [3.961, 7.389, 9.3], [6.796, 8.162, 7.848], [7.65, 5.815, 6.992], [4.055, 0.388, 8.427], [0.745, 3.134, 7.849], [3.498, 0.675, 11.287], [5.145, 6.558, 23.026], [8.688, 1.437, 20.868], [5.252, 0.678, 18.827], [6.757, 7.291, 16.379], [5.144, 2.674, 24.499], [6.963, 7.956, 20.335], [3.394, 3.97, 24.129], [1.882, 0.284, 18.891], [1.645, 2.675, 24.502], [6.896, 9.222, 24.127], [10.395, 0.192, 22.741], [6.894, 2.721, 22.545], [3.825, 9.84, 19.45], [5.147, 7.927, 24.497], [5.144, 10.367, 24.551], [3.428, 1.826, 18.797], [3.393, 2.72, 22.544], [1.788, 5.346, 19.21], [3.395, 9.221, 24.127], [8.622, 9.255, 20.697], [6.892, 3.971, 24.129], [10.452, 2.779, 20.315], [6.608, 9.645, 19.209], [3.895, 4.639, 20.054], [3.395, 0.193, 22.738], [8.822, 3.93, 20.509], [8.643, 6.557, 23.027], [10.398, 7.971, 22.541], [1.99, 9.228, 17.53], [7.047, 1.685, 18.894], [10.395, 9.218, 24.128], [1.682, 1.462, 20.795], [3.396, 5.443, 22.74], [8.593, 6.75, 20.698], [5.168, 1.787, 20.796], [1.644, 6.557, 23.025], [2.971, 4.505, 17.708], [5.137, 7.254, 20.878], [1.806, 1.243, 16.978], [8.645, 7.926, 24.498], [8.644, 10.368, 24.556], [7.08, 2.922, 20.478], [4.663, 6.493, 16.558], [3.291, 6.844, 18.873], [10.396, 2.718, 22.547], [8.518, 0.136, 19.194], [10.329, 8.081, 20.329], [3.298, 2.856, 20.536], [1.558, 4.002, 20.718], [5.146, 1.308, 23.027], [3.396, 7.97, 22.542], [1.644, 5.116, 24.552], [5.144, 5.117, 24.554], [4.89, 5.423, 18.485], [1.645, 1.307, 23.029], [8.646, 2.676, 24.502], [5.8, 9.028, 16.11], [8.625, 7.087, 17.043], [8.641, 5.117, 24.555], [6.893, 5.443, 22.739], [1.631, 6.768, 20.908], [6.898, 7.972, 22.542], [1.644, 7.925, 24.496], [6.897, 0.195, 22.739], [1.646, 10.366, 24.555], [3.244, 8.092, 20.392], [10.394, 3.971, 24.131], [5.487, 3.893, 17.105], [6.458, 4.502, 19.5], [6.459, 6.915, 18.441], [8.647, 1.308, 23.03], [10.392, 5.443, 22.741], [0.276, 6.709, 18.746], [3.542, 9.6, 15.894], [8.281, 0.388, 16.83], [9.868, 9.179, 18.566], [1.93, 6.564, 15.983], [6.878, 5.243, 13.007], [3.371, 4.659, 14.874], [8.914, 4.002, 13.398], [0.169, 8.046, 16.743], [8.68, 5.272, 18.579], [8.265, 3.556, 16.793], [3.341, 2.807, 16.318], [6.969, 0.236, 15.017], [10.089, 1.865, 16.424], [0.223, 3.962, 18.595], [10.355, 1.254, 18.829], [3.815, 7.152, 14.263], [1.469, 9.276, 20.298], [4.887, 0.857, 16.841], [1.803, 8.684, 14.076], [9.836, 9.071, 13.092], [0.666, 4.969, 14.081]]}, "structure_after_r2SCAN": {"cell_angstrom": [10.5, 10.5, 30.0], "elements": "O O O O O O Si O O O O O Si Si O O Si O O Si O O Si Si O O O Si O Si Si O O O O O Si O O O Si O O Si Si Si O Si Si Si Si Si O O Si Si O O O O O Si O O Si O O O O O O O Hf O Hf Hf O Hf Hf Hf O Hf O O O O O O O Hf Hf O Hf Hf O O O O Hf O O O Hf O O O O Hf O O O O O Hf O O O Hf Hf Hf O Hf O O O Hf Hf O O O O O O O O O O Hf Hf O O O Hf O O La O O O La O O Th La O Th Th Th O O O O O O O La", "tags": "1101110100001111010000111111010101100110101000101111100111111001100000012111212122221221212121112122112121121112211121111222212211221222212111221111111111111111111111", "positions_angstrom": [[10.339, 2.4, 11.806], [3.57, 0.859, 14.052], [5.738, 10.232, 6.556], [3.578, 8.675, 12.079], [1.139, 4.528, 11.075], [5.616, 1.648, 10.14], [6.43, 6.566, 7.785], [1.936, 6.586, 12.266], [1.25, 0.537, 7.669], [0.655, 1.933, 5.549], [3.642, 8.702, 6.995], [6.142, 5.999, 9.306], [6.816, 3.611, 15.835], [4.84, 6.377, 10.202], [10.05, 1.244, 9.293], [10.124, 6.814, 14.279], [0.728, 7.141, 8.185], [1.867, 2.199, 9.962], [9.621, 7.134, 5.639], [8.644, 1.46, 8.524], [10.139, 5.967, 7.943], [3.02, 0.403, 5.876], [2.787, 7.711, 13.06], [0.583, 9.732, 13.644], [5.952, 9.471, 13.023], [5.35, 9.541, 10.379], [8.362, 6.889, 12.28], [1.264, 2.909, 11.292], [0.461, 9.756, 5.444], [5.207, 8.78, 11.814], [0.999, 1.764, 8.706], [3.548, 5.413, 10.581], [2.16, 6.698, 7.533], [1.162, 6.914, 9.786], [7.7, 1.986, 11.872], [4.944, 6.432, 7.07], [1.363, 0.512, 6.053], [7.82, 2.589, 9.329], [9.048, 1.366, 14.024], [7.773, 0.113, 8.298], [4.593, 0.438, 10.012], [8.379, 9.39, 6.127], [6.42, 2.456, 14.776], [7.14, 9.61, 7.184], [4.124, 10.233, 6.934], [3.674, 7.267, 7.705], [6.274, 4.018, 11.062], [10.28, 2.947, 6.534], [1.977, 5.897, 10.77], [9.04, 7.72, 13.45], [2.814, 1.043, 12.648], [8.999, 2.401, 12.778], [2.368, 2.637, 12.447], [0.056, 8.493, 7.59], [9.87, 8.713, 6.137], [6.825, 2.598, 10.614], [1.36, 0.281, 12.705], [0.184, 10.042, 15.162], [1.09, 3.08, 15.251], [7.971, 8.237, 14.586], [6.866, 5.177, 15.199], [9.252, 5.818, 6.587], [8.962, 2.128, 7.072], [5.471, 7.131, 11.515], [3.474, 5.943, 15.345], [9.746, 4.379, 5.943], [3.961, 7.389, 9.3], [6.796, 8.162, 7.848], [7.65, 5.815, 6.992], [4.055, 0.388, 8.427], [0.745, 3.134, 7.849], [3.529, 0.646, 11.234], [5.186, 6.276, 22.729], [8.728, 1.172, 20.586], [5.304, 0.448, 18.586], [6.81, 7.088, 16.139], [5.185, 2.392, 24.202], [7.009, 7.696, 20.056], [3.435, 3.688, 23.832], [1.939, 0.035, 18.623], [1.686, 2.393, 24.204], [6.936, 8.939, 23.83], [10.436, -0.091, 22.444], [6.935, 2.438, 22.248], [3.868, 9.574, 19.125], [5.188, 7.644, 24.2], [5.185, 10.084, 24.254], [3.497, 1.587, 18.529], [3.433, 2.437, 22.247], [1.818, 5.087, 18.899], [3.435, 8.938, 23.83], [8.67, 8.984, 20.424], [6.933, 3.688, 23.832], [10.486, 2.507, 20.027], [6.637, 9.405, 18.972], [3.906, 4.396, 19.78], [3.435, -0.09, 22.44], [8.874, 3.661, 20.228], [8.683, 6.274, 22.73], [10.439, 7.689, 22.243], [2.003, 8.971, 17.261], [7.085, 1.458, 18.625], [10.436, 8.936, 23.831], [1.738, 1.196, 20.515], [3.436, 5.161, 22.443], [8.636, 6.481, 20.416], [5.211, 1.52, 20.523], [1.685, 6.274, 22.728], [3.017, 4.297, 17.424], [5.175, 6.972, 20.57], [1.906, 0.998, 16.725], [8.686, 7.643, 24.201], [8.685, 10.085, 24.259], [7.121, 2.681, 20.2], [4.697, 6.314, 16.343], [3.314, 6.608, 18.591], [10.436, 2.436, 22.25], [8.551, -0.129, 18.913], [10.374, 7.806, 20.038], [3.336, 2.608, 20.249], [1.583, 3.732, 20.403], [5.186, 1.025, 22.729], [3.436, 7.688, 22.245], [1.685, 4.834, 24.255], [5.185, 4.834, 24.256], [4.933, 5.212, 18.257], [1.685, 1.024, 22.731], [8.687, 2.394, 24.204], [5.879, 8.829, 15.943], [8.685, 6.812, 16.735], [8.682, 4.834, 24.258], [6.934, 5.16, 22.442], [1.671, 6.5, 20.614], [6.939, 7.689, 22.244], [1.685, 7.643, 24.199], [6.938, -0.088, 22.442], [1.686, 10.084, 24.257], [3.277, 7.837, 20.102], [10.434, 3.688, 23.834], [5.54, 3.712, 16.878], [6.49, 4.283, 19.286], [6.547, 6.678, 18.181], [8.687, 1.026, 22.733], [10.433, 5.161, 22.444], [0.305, 6.441, 18.448], [3.618, 9.4, 15.741], [8.361, 0.183, 16.672], [9.897, 8.906, 18.303], [1.933, 6.322, 15.72], [7.01, 5.22, 12.796], [3.462, 4.516, 14.603], [8.98, 3.944, 13.286], [0.172, 7.847, 16.45], [8.714, 5.03, 18.315], [8.281, 3.362, 16.517], [3.435, 2.594, 16.024], [7.004, 0.09, 14.889], [10.175, 1.71, 16.265], [0.243, 3.652, 18.268], [10.414, 0.971, 18.574], [3.829, 7.09, 14.129], [1.512, 9.008, 20.011], [5.008, 0.661, 16.586], [1.791, 8.604, 13.966], [9.873, 9.02, 12.848], [0.785, 4.814, 13.928]]}, "run_times": ["melt and quench of 2 cells with the learned potential PET-MAD, 64 runs (166 atoms): 2,621 to 6,286 s each on 4 vCPUs (AMD EPYC, Intel Xeon).", "r²SCAN relaxation, 128 runs (166 atoms): 142 to 2,035 s each on 16 vCPUs (AMD EPYC, Intel Xeon).", "HSE06 single point, 4 runs (166 atoms): 445 to 639 s each on 16 vCPUs (AMD EPYC)."]}